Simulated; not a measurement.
{"formula": "MnRh4Ir", "space_group": "Cmmm", "property": "optical response and colour of a metal", "method": {"name": "r²SCAN", "program": "dft", "known_error": "In our tests on 21 metals, its reflectance near 633 nm missed the measured one by 4 percentage points in the median, but by 19 to 28 in copper, TiN and AuAl₂, and in an earlier test by 38 in VN."}, "notes": ["The spectrum is that of independent particles, without local fields or spin–orbit coupling. The free electrons' damping isn't calculated, but taken as 0.1 eV. The transitions between bands are smeared by 0.1 eV, and their lifetimes, which would smooth peaks and dips, are left out.", "A reflectance is a flat surface's at normal incidence, and the colour is that of its mirror reflection in daylight. They and ε are means over polarisations. The film is free-standing and has that mean ε, and the sunlight is AM1.5G. The sphere is far smaller than the wavelength, and a value for a range is a mean over photon energy. The dip is the lowest clear local minimum from 390 to 750 nm, and its place is only rough.", "These are the figures of the magnetic order that is given, and can change much with that order. The plasma energy and colour can be far off if the moments are false.", "The lowest plasmon is taken as the first energy at which ε₁ rises through zero with an ε₂ under 2, or under 5 if that zero is sharp. The strongest peak of energy loss can lie far higher. Over 8 eV ε₁ often grazes zero, so the plasmon can be many eV wide, and another zero could have counted. Its energy hasn't been tested against measurement.", "The remaining notes are on the crystal's structure and ground state.", "r²SCAN can give a metal moments that are too large, or that the real one lacks, and can choose the wrong order."], "structure": {"cell": {"a": 3.799, "b": 11.443, "c": 3.793}, "sites": [["Mn", "2a", 0, 0, 0], ["Rh", "4i", 0, 0.3331, 0], ["Rh", "4j", 0, 0.1653, 0.5], ["Ir", "2c", 0.5, 0, 0.5]], "relaxed_in": "r²SCAN", "starting_structure": "a calculated one from the Alexandria database"}, "values": {"unscreened_plasma_energy_of_free_electrons_eV": 5.67, "least_unscreened_plasma_energy_over_polarisations_eV": 4.63, "polarisation_of_plasmon_and_onset": "along c", "lowest_plasmon_eV": 9.12, "interband_onset_eV": null, "reflectance_percent": {"450 nm": 71, "550 nm": 73, "633 nm": 74, "650 nm": 74}, "permittivity_at_633_nm": {"ε1": -22, "ε2": 39}, "dip_in_reflectance": {"wavelength_nm": 430, "reflectance_percent": 71}, "interband_ε2": {"0.5 eV": 181, "0.75 eV": 113, "1 eV": 83, "1.25 eV": 65, "1.5 eV": 54, "2 eV": 37, "3 eV": 22, "5 eV": 4.9}, "plasmonic_quality_−ε1/ε2_at_633_nm": 0.57, "colour_CIELAB": {"L*": 88, "a*": 1, "b*": 2, "C*": 2}, "sunlight_absorbed_by_an_opaque_piece_percent": 24, "daylight_through_a_10_nm_film_percent": 10, "width_of_hyperbolic_range_eV": 0.0, "absorption_of_a_small_sphere_in_water_um2_per_um3": {"400 to 700 nm": 7.5, "700 to 1350 nm": 2.0}, "mean_interband_ε2_from_800_to_2500_nm": 91}, "ground_state": {"method": "r²SCAN", "program": "dft", "energy_above_hull_meV_per_atom": 14, "magnetic_order": "ferromagnetic"}, "notes_on_the_results": {"notes": ["The free electrons' plasma energy is 5.67 eV (6.1 along a, 4.6 along b and 6.1 along c). The plasmon is given for light polarised along c, where the crystal conducts best. With the transitions between bands, the lowest plasmon lies at 9.12 eV, where that polarisation's ε₁ rises through zero and ε₂, with the free electrons' part, is 1.7.", "For light polarised along c, the ε₂ of the transitions between bands is already over 1 at 0.3 eV, the lowest energy that is looked at, so no onset is given. A clear window, in which it stays under 1 just above the plasmon, is looked for only where the plasmon lies under 5 eV.", "At 633 nm, depending on the polarisation, it reflects 77% along a, 74% along b and 72% along c, a contrast of 4 points by the unrounded values.", "The absorption of a small sphere of it in water has no strong, clear peak between 0.5 and 5 eV, but rises to 75 μm² per μm³ by 5 eV. The sphere's plasmon needs ε₁ near −3.5 and a small ε₂."]}, "run_times": {"this_property": ["r²SCAN single point with independent-particle optics (6 atoms, 972 k-points, 111 bands, k·p interpolation between the k-points, spin-polarised): 3.3 min on 4 vCPUs (AMD EPYC)."]}}